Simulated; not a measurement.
{"formula": "NH4Ni(HCO2)Cl2", "space_group": "C2/c", "property": "electronic permittivity and Born charges", "method": {"name": "HSE06 perturbation theory, with the ions held, on the structure from r²SCAN+U+rVV10 (U = 2.4 eV on Ni), in its magnetic order", "program": "dft", "known_error": "In our tests of HSE06 on 15 magnetic insulators, beside four in which it gave no value or didn't finish, the electronic permittivity was typically 6% from the measured one, and no crystal's mean error was much over 10%, except in two compounds of Eu, whose values were 20 and 51% too high, but no tested crystal was molecular or hydrogen-bonded or was made of layers or chains."}, "notes": ["The indices and the reflectance, at normal incidence, hold well below the gap and above the vibrations, and the polarisability is by Clausius and Mossotti's relation. A single permittivity is a mean over directions, and the single index and the reflectance follow from the mean electronic permittivity. The principal indices are listed lowest first, and the birefringence is their spread.", "Tensors have x along a and y in the plane of a and b, and a Born tensor is that of the atom at its site's listed position, with a row for each direction of the field. An element's sites are numbered in the structure's order.", "The structure's stability wasn't tested in HSE06.", "The remaining notes are on the crystal's structure and ground state.", "In our tests on oxides of divalent Mn or Ni, the gap in r²SCAN with a U was mostly too narrow, by up to 1.8 eV.", "r²SCAN+U+rVV10 can choose the wrong magnetic order, or give one to a crystal that really has none."], "caution": "The crystal's structure or ground state is in some doubt; see the notes after the results.", "values": {"electronic_permittivity": 2.77, "refractive_index": 1.66, "principal_refractive_indices": [1.6, 1.616, 1.77], "birefringence": 0.17, "reflectance_below_the_gap": 0.062, "electronic_polarisability_Å3_per_formula_unit": 12.0, "electronic_permittivity_tensor": [[2.64, 0, -0.2], [0, 2.61, 0], [-0.2, 0, 3.05]], "born_charges_e": [{"site": "N", "mean": -0.78, "tensor": [[-0.55, 0, 0.14], [0, -0.84, 0], [0.16, 0, -0.96]]}, {"site": "H1", "mean": 0.07, "tensor": [[0.25, 0, 0], [0, -0.06, 0], [0.03, 0, 0.01]]}, {"site": "H2", "mean": 0.61, "tensor": [[0.28, 0.16, -0.18], [0.13, 0.66, -0.41], [-0.18, -0.43, 0.89]]}, {"site": "H3", "mean": 0.47, "tensor": [[0.55, 0.3, 0.02], [0.25, 0.49, 0], [-0.02, -0.01, 0.36]]}, {"site": "Ni", "mean": 1.92, "tensor": [[1.75, 0.05, -0.23], [-0.01, 1.61, -0.08], [-0.23, -0.21, 2.41]]}, {"site": "C", "mean": 1.6, "tensor": [[0.68, 0, -1.09], [0, 1.15, 0], [-1.04, 0, 2.98]]}, {"site": "O", "mean": -1.46, "tensor": [[-0.76, 0.26, 0.66], [0.06, -1.39, -0.2], [0.67, -0.61, -2.23]]}, {"site": "Cl", "mean": -1.02, "tensor": [[-1.13, -0.04, 0.08], [-0.11, -0.69, -0.09], [0.07, -0.09, -1.24]]}]}, "structure": {"cell": {"a": 7.483, "b": 11.311, "c": 6.734, "beta": 107.79}, "sites": [["N", "4e", 0, 0.3217, 0.25], ["H", "4e", 0, 0.6798, 0.25], ["H", "8f", 0.0171, 0.2688, 0.3805], ["H", "8f", 0.1139, 0.3756, 0.269], ["Ni", "4a", 0, 0, 0], ["C", "4e", 0, 0.7769, 0.25], ["O", "8f", 0.0099, 0.1736, 0.5863], ["Cl", "8f", 0.2328, 0.0431, 0.3285]], "relaxed_in": "r²SCAN+U+rVV10 (U = 2.4 eV on Ni)", "starting_structure": "a calculated one from the Materials Project"}, "ground_state": {"method": "r²SCAN+U+rVV10", "program": "dft", "energy_above_hull_meV_per_atom": 50, "magnetic_order": "ferromagnetic", "kind_of_order_is_decided_in_this_method": false}, "notes_on_the_results": {"notes": ["The remaining notes are on the crystal's structure and ground state.", "The magnetic order is undecided, since the lowest states are too close to rank with confidence.", "The gap depends on the order: in r²SCAN+U+rVV10 and on the same k-points, another state, with opposed spins and no net moment, has a gap that is 0.24 eV wider."]}, "run_times": {"this_property": ["HSE06 single point (24 atoms, 12 k-points, spin-polarised): 19 s on 16 vCPUs (AMD EPYC).", "HSE06 DFPT permittivity and Born charges with their ground state (24 atoms, 12 k-points, further k-points of its own for the field's response, spin-polarised): 4.0 min on 16 vCPUs (AMD EPYC).", "Together these used 69 vCPU-minutes."]}}